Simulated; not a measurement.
{"fragment": "CCHCHCCHC", "formula": "C6H3", "face": "Co(0001)", "about": "Part of a network of reactions for the thermal atomic layer deposition of Co on itself. The slab was cut from the crystal at rev-vdW-DF2's lattice (a = 2.478, c = 4.003 Å), and is 6.0 Å thick, with its lowest 50% of atoms held. It's a magnet in rev-vdW-DF2, with up to 1.7 μB on an atom, and the learned potentials that proposed its structures take no spin. In rev-vdW-DF2's tests of this slab with Cl, CO and an adatom, a finer k-mesh than the energies' moved an energy of adsorption by up to 0.02 eV (1.2%), a wider cell (where the site was the same) by 0.01 eV (0.7%), and more held layers by 0.02 eV (0.9%), where the percentages are of those energies' mean size. r²SCAN+rVV10 makes the clean slab a stronger magnet than rev-vdW-DF2 does (1.80 μB an atom against 1.67), and can stand apart on it: counted from CH₄ and H₂, it puts a C atom 0.67 eV higher, against at most 0.13 on the pure metals without spin.", "method": "Plane-wave PAW DFT. rev-vdW-DF2 made the structures and vibrations, from starts that learned potentials proposed, and r²SCAN+rVV10, optB88-vdW and RPBE are single points on those structures. optB88-vdW is close kin to rev-vdW-DF2, so their agreement shows little, and RPBE has no dispersion, so it binds large fragments too weakly. A star marks what is adsorbed. Each fragment is alone in its cell on a clean face, where a film that grows is crowded and rough. Energies are electronic, with no zero-point energy unless they say so. The slab is Co64, with its lowest 32 atoms held, in a cell of 0.85 nm² by 22.5 Å, with a dipole correction. Its k-mesh is 2×2 shifted for structures and 3×3 shifted for energies, which are extrapolated from a Gaussian smearing of 0.2 eV. Each energy had a search for lower electronic states. rev-vdW-DF2's also tested for a magnet, and the other methods have spin only where it found one. Free molecules and solids were relaxed in rev-vdW-DF2 too, in cells and meshes of their own, and each method has one cutoff for them and the slab. Atoms count as bonded within 1.22 times the sum of their covalent radii plus 0.1 Å, and hollows of different stacking aren't told apart. Wavenumbers are with the slab held still, so by the reduced mass the stretch of a bond to one of its atoms is too low, by up to about half where that atom is much the lighter.", "search": "The learned potential PET-MAD relaxed 112 starts, which were made by docking it at random sites. It then tried 96 changes to the lowest. Another learned potential relaxed 144 more starts. DFT relaxed 3 of the proposed structures.", "known_errors": ["Against 9 binding energies of H, O and small molecules on Ru, Rh and Ir, derived from measurements, the mean absolute error was 0.33 eV (29% of the mean size) in rev-vdW-DF2, 0.49 (43%) in r²SCAN+rVV10, 0.33 (29%) in optB88-vdW and 0.29 (25%) in RPBE. In rev-vdW-DF2, all of them were too strong. RPBE's error is mostly that of NH₃ and two alkanes, which it binds too weakly or not at all. In rev-vdW-DF2, 7 differences between them of over 0.2 eV (0.61 on average) were 25% off, and 100% had the right sign. So rev-vdW-DF2 missed our pass mark (0.2 eV and 25%, with differences under 50% off and 85% right in sign). Trends between faces are barely tested. No measured case had a halogen, a precursor or a large ligand, or was on Mo or a compound.", "A random 75 early fragments were searched again, about three times as hard and from another seed. In rev-vdW-DF2 that found a state over 0.1 eV lower (3% of a mean formation energy) in 6 of them, by at most 0.8 eV. The larger ones among them had had about 50 to 65 starts on PET-MAD, where later ones have 112."], "first_starts_that_became_something_else_on_PET-MAD": {"cyclo[CCCHCCHCH]*": 6, "CHCCCHCHC*": 2, "CCHCHCCC* + H*": 2, "CHCCHCCHC*": 2, "others": 4}, "formation_energy_eV": {"reaction": "6 CH4(g) → CCHCHCCHC* + 10.5 H2(g)", "rev-vdW-DF2": 6.92, "r²SCAN+rVV10": 8.57, "optB88-vdW": 7.12, "RPBE": 9.38, "range": "2.46 eV, 31% of their mean size (1.65 eV without RPBE)", "signs": "agree"}, "in_rev-vdW-DF2": {"bonded": "C to 3 Co (×3); C to 1 Co (×3)", "bonds_to_the_slab_Å": {"C1–Co(s)": [1.83, 1.87, 1.94], "C2–Co(s)": [2.07], "C4–Co(s)": [1.93, 2.11, 2.21], "C5–Co(s)": [2.14], "C7–Co(s)": [2.14], "C9–Co(s)": [1.82, 1.9, 1.91]}, "own_bonds_Å": {"C1–C2": 1.42, "C2–H3": 1.1, "C2–C4": 1.44, "C4–C5": 1.45, "C5–H6": 1.1, "C5–C7": 1.45, "C7–H8": 1.09, "C7–C9": 1.43}, "bader_charge_e": -1.39, "bader_charges_e": {"C1": -0.51, "C2": -0.07, "H3": 0.06, "C4": -0.28, "C5": -0.11, "H6": 0.05, "C7": -0.07, "H8": 0.06, "C9": -0.51}, "work_function_eV": {"clean": 5.21, "with_it": 4.54}, "d_band_centre_of_the_bonded_atoms_when_clean_eV": -1.39, "moment_of_the_cell_μB": {"clean": 106.89, "with_it": 101.41}, "largest_move_of_a_slab_atom_Å": 0.14, "wavenumbers_cm-1": "203 217 258 299 346 398 404 456 476 500 523 568 707 745 806 830 986 1041 1108 1133 1192 1278 1294 1340 3002 3023 3055", "poses_and_their_eV_above_it_on_the_structures_mesh": [["C to 3 Co (×3); C to 1 Co (×3)", 0.0], ["C to 3 Co (×3); C to 1 Co (×3)", 0.24]], "structure_Å": "C1 0.00 0.00 1.18; C2 -0.26 1.13 2.00; H3 0.37 1.41 2.86; C4 -1.34 1.94 1.54; C5 -1.84 3.17 2.14; H6 -1.29 3.72 2.91; C7 -3.28 3.25 2.04; H8 -3.87 3.88 2.71; C9 -3.82 2.23 1.20; Co(s) -1.28 -0.73 0.03; Co(s) 1.27 -0.71 0.06; Co(s) 0.02 1.53 0.00; Co(s) -2.51 1.39 0.10; Co(s) -1.27 3.64 0.13; Co(s) -3.72 3.68 -0.01; Co(s) -5.02 1.44 0.07"}, "doubts": ["Some of these results are doubtful; see the notes after them."], "notes_on_the_results": {"doubts": ["It changes the cell's moment by -5.5 μB in rev-vdW-DF2, but by -2.5 in r²SCAN+rVV10, so their magnetic states may differ."]}, "run_times": ["a search for a fragment's poses with the learned potential PET-MAD (73 atoms): 478 s on 16 vCPUs (AMD EPYC).", "relaxations with a learned potential, and not DFT (73 atoms): 18 s on one shared H100.", "rev-vdW-DF2 relaxation of a slab, 4 runs (64 to 73 atoms): 82 to 543 s each on 16 vCPUs (AMD EPYC, Intel Xeon).", "rev-vdW-DF2 single point on a slab, with a search for lower electronic states, 3 runs (64 to 73 atoms): 138 to 294 s each on 16 vCPUs (AMD EPYC, Intel Xeon).", "r²SCAN+rVV10 single point on a slab, with a search for lower electronic states, 2 runs (64 to 73 atoms): 241 to 402 s each on 16 vCPUs (AMD EPYC).", "optB88-vdW single point on a slab, with a search for lower electronic states, 2 runs (64 to 73 atoms): 152 to 277 s each on 16 vCPUs (AMD EPYC, Intel Xeon).", "RPBE single point on a slab, with a search for lower electronic states, 2 runs (64 to 73 atoms): 124 to 198 s each on 16 vCPUs (AMD EPYC).", "rev-vdW-DF2 force constants of an adsorbate by finite differences in the DFT code, 2 runs (73 atoms): 412 to 951 s each on 16 vCPUs (AMD EPYC)."]}